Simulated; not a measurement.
{"formula": "NaSrCoH6", "space_group": "F-43m", "property": "band gap under pressure", "method": {"name": "r²SCAN, from cells of slightly less and more volume with the shape and atoms relaxed, at 0 K", "program": "dft", "known_error": "In our tests of r²SCAN on nine mostly stiff crystals without moments, the gap's dE/d ln V was on average 1.0 eV from the measured one and its dE/dP 7 meV per GPa, though a soft crystal's error per GPa can be many times that."}, "notes": ["The remaining notes are on the crystal's structure and ground state.", "The gap in r²SCAN is typically 20 to 30% too narrow, by our tests."], "caution": "Some of these results are doubtful; see the notes after them.", "structure": {"cell": {"a": 7.229}, "sites": [["Na", "4a", 0, 0, 0], ["Sr", "4b", 0.5, 0.5, 0.5], ["Co", "4c", 0.25, 0.25, 0.25], ["H", "24g", 0.0372, 0.25, 0.25]], "relaxed_in": "r²SCAN", "starting_structure": "a calculated one, made by putting other elements into a structure from the Materials Project or the Crystallography Open Database and relaxing it with the learned potential PET-OMat"}, "values": {"gap_slope_with_pressure_meV_per_GPa": 11.3, "gap_slope_with_log_volume_eV": -0.48, "least_direct_gap_slope_with_log_volume_eV": -0.5, "hydrostatic_bulk_modulus_GPa": 42.4}, "ground_state": {"method": "r²SCAN", "program": "dft", "energy_above_hull_meV_per_atom": 0, "band_gap_eV": 2.51, "magnetic_order": "none"}, "notes_on_the_results": {"notes": ["With 2% less and more volume (steps of 0.02 in ln V), and the shape and atoms relaxed, the pressure changes by +0.89 and −0.81 GPa, which is a bulk modulus of 42.4 GPa.", "The r²SCAN gap changes by +10 meV when squeezed and by −9 meV when stretched, so dE/d ln V is −0.48 eV and dE/dP is 11.3 meV per GPa.", "The gap stays direct, so the least direct gap has nearly the same slope.", "A slope of under 1 eV in the volume is within the method's error, so even its sign is unsure."]}, "run_times": {"this_property": ["r²SCAN relaxation in a fixed cell, 3 runs (9 atoms, 432 k-points): from 6 s (1 step) to 12 s (3 steps) on 4 vCPUs (Intel Xeon), summing to 30 s.", "r²SCAN single point with band energies, 3 runs (9 atoms, 5×5×5 k-mesh, bands at 21 k-points): 4 to 6 s each on 4 vCPUs (Intel Xeon), summing to 14 s.", "Together these used 2.9 vCPU-minutes."]}}